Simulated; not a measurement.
{"formula": "Sr2Rh3AuSn4", "space_group": "P-4m2", "property": "Mössbauer parameters", "of": {"nucleus": "197Au"}, "method": {"name": "r²SCAN", "program": "dft", "known_error": "Those of linear gold(I) were 11 to 38% too small, and those of square-planar gold(III) up to 1.9 mm/s off, most of all where the measured one is near zero."}, "notes": ["Spin–orbit coupling is left out, which can move the gradients at and beside Au and Sn. In our tests it moved some heavy elements' by next to nothing, and Bi's in Bi₂Se₃ by over half.", "The line was fitted to shifts from −1.47 to +2.45 mm/s, so one outside that range may be further off."], "values": {"sites": {"Au": {"isomer_shift_mm_per_s": null, "quadrupole_splitting_mm_per_s": 1.39, "Vzz_1e21_V_per_m2": 13.1, "asymmetry": 0, "Vzz_axis": "along c"}}}, "structure": {"cell": {"a": 4.666, "c": 10.528}, "sites": [["Sr", "2g", 0, 0.5, 0.2455], ["Rh", "1a", 0, 0, 0], ["Rh", "2g", 0, 0.5, 0.6226], ["Au", "1b", 0.5, 0.5, 0], ["Sn", "1c", 0.5, 0.5, 0.5], ["Sn", "1d", 0, 0, 0.5], ["Sn", "2g", 0, 0.5, 0.87]], "relaxed_in": "r²SCAN", "starting_structure": "a calculated one from the Alexandria database"}, "ground_state": {"method": "r²SCAN", "program": "dft", "energy_above_hull_meV_per_atom": 61, "magnetic_order": "none"}, "notes_on_the_results": {"notes": ["The parameters are for atoms at rest. Velocities are for the γ ray of 77.3 keV. The splitting has the sign of eQVzz, for the ground level's tabulated quadrupole moment Q of +547 mb (Stone, IAEA, INDC(NDS)-0833, 2021).", "At Au the isomer shift comes out as +3.20 mm/s.", "By Löwdin's projections in the DFT code, Au's d orbitals hold 9.62 electrons, and dxy + dx²−y² − (dxz + dyz)/2 − dz² is −0.01, with z along the axis of Vzz. These counts move charge from anions to cations, so they compare only between sites with like neighbours, and to about 0.03 electron. A positive imbalance makes Vzz more positive, but uneven p orbitals, which aren't counted, often outweigh it.", "The isomer shift is against a source in Pt, from the density at the nucleus by a straight line that is fitted to the measured shifts of 12 sites. It misses those by nearly a fifth of their range, so the shift isn't given as a value."]}, "run_times": {"this_property": ["r²SCAN single point with electric field gradients (10 atoms, 1,690 k-points): 2.1 min on 4 vCPUs (Intel Xeon).", "r²SCAN single point with electric field gradients on a coarser k-mesh as a check (10 atoms, 784 k-points): 54 s on 4 vCPUs (Intel Xeon).", "r²SCAN single point (10 atoms, 384 k-points): 27 s on 4 vCPUs (AMD EPYC).", "Together these used 14 vCPU-minutes."]}}